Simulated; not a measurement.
{"formula": "CsLiSiAs2", "space_group": "Cmme", "property": "spin–orbit splittings at the band edges", "method": {"name": "r²SCAN with spin–orbit coupling", "program": "dft", "known_error": "In our tests on 11 semiconductors with no atom heavier than tellurium, r²SCAN's split-off energies were typically 5% under the measured ones (in Carrier and Wei, arXiv:cond-mat/0403409), while its gaps are usually too narrow, and its spin splittings have had only one test against measurement (Sakano et al., arXiv:1205.3005)."}, "notes": ["The bands, and so the gap, were made self-consistent with spin–orbit coupling, with no atom moved.", "The crystal has an inversion, which with time reversal keeps every level twofold, so no band's spins are split.", "The remaining notes are on the crystal's structure and ground state.", "The gap in r²SCAN+rVV10 is typically 20 to 30% too narrow, by our tests."], "values": {"r²SCAN_gap_without_the_coupling_eV": 1.15, "r²SCAN_gap_with_the_coupling_eV": 1.15, "valence_top_at": "Γ", "conduction_bottom_at": "Γ", "valence_spin_splitting_meV": 0, "valence_spin_splitting_coefficient_α_eV_Å": 0, "conduction_spin_splitting_meV": 0, "conduction_spin_splitting_coefficient_α_eV_Å": 0}, "structure": {"cell": {"a": 6.131, "b": 14.452, "c": 6.384}, "sites": [["Cs", "4g", 0, 0.25, 0.2365], ["Li", "4c", 0, 0, 0], ["Si", "4b", 0.25, 0, 0.5], ["As", "8m", 0, 0.0951, 0.6861]], "relaxed_in": "r²SCAN+rVV10", "starting_structure": "a calculated one from the Alexandria database"}, "ground_state": {"method": "r²SCAN+rVV10", "program": "dft", "energy_above_hull_meV_per_atom": 56, "magnetic_order": "none"}, "notes_on_the_results": {"notes": ["Without the coupling, neither edge is a threefold level that lies clear of the other bands, so no split-off energy is given."]}, "run_times": {"this_property": ["r²SCAN single point, 2 runs (10 atoms): 9 s (36 k-points) and 29 s (144 k-points) on 4 vCPUs (Intel Xeon).", "r²SCAN single point with band energies, 2 runs (10 atoms, 36 k-points): 11 s (bands at 4 k-points) and 35 s (bands at 63 k-points) on 4 vCPUs (Intel Xeon).", "r²SCAN+SOC single point with band energies (10 atoms, 36 k-points, with a search for the band edges over many further k-points): 5 s on 16 vCPUs (AMD EPYC).", "Together these used 6.9 vCPU-minutes."]}}